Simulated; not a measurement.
{"formula": "Hf3Cu4Ga4", "space_group": "Immm", "property": "orbital make-up of the electronic states", "method": {"name": "r²SCAN, with Löwdin's projections of the states", "program": "our DFT code", "known_error": "In our tests on 61 crystals, our DFT code and VASP agreed within 0.05 eV on a centre and 1 point on a share nine times in ten, but another choice of orbitals often changes a share by 10 to 60% of itself, and typically moves a centre by 0.1 eV, or by 0.3 for an early metal's d and 0.7 for a metal's p."}, "notes": ["Our DFT code projects the states on free atoms' orbitals, made orthogonal by Löwdin's method, and our own script averages over energy, so counts and shares are approximate.", "A shell's centre is the mean energy of the middle 80% of its filled states, over all its element's atoms, and its marks are the means around their 10% and 90% points. Its count includes its share of the bonds, so a formally empty shell has one too.", "Energies are from the Fermi level, and states are counted down to −12 eV, or −17 for Hf 5d, Ga 4s and Ga 4p. A shell may have gaps between its marks, so its centre is a mean and needn't be a level. Weight in a distant band can pull a mark far out, and the centre too.", "Densities of states are of both spins, and are converged to about 5%, except beside narrow peaks and in dips. Those at the Fermi level are averaged over about 0.1 eV, so beside a steep edge they take in its tail.", "The rest of the states lies in shells that aren't named, such as most elements' outer s, or in no orbital, as between the atoms. Most metals' empty p shells aren't projected on, so their neighbours' counts and shares take in part of that weight.", "These states are calculated without spin–orbit coupling, which would split Hf 5d."], "values": {"filled_shells": {"Hf 5d": {"electrons_per_atom": 3.1, "centre_eV": -2.22, "lower_mark_eV": -6.4, "upper_mark_eV": -0.4}, "Cu 3d": {"electrons_per_atom": 9.7, "centre_eV": -3.43, "lower_mark_eV": -4.4, "upper_mark_eV": -2.3}, "Ga 4s": {"electrons_per_atom": 1.1, "centre_eV": -7.04, "lower_mark_eV": -9.3, "upper_mark_eV": -2.5}, "Ga 4p": {"electrons_per_atom": 2.7, "centre_eV": -2.91, "lower_mark_eV": -6.5, "upper_mark_eV": -0.6}}, "states_at_the_fermi_level_per_eV_per_atom": 0.29, "mean_states_per_eV_per_atom_in_ranges_from_the_fermi_level": {"−1.5 to 0 eV": 0.61, "−0.3 to 0 eV": 0.39, "0 to 0.3 eV": 0.24, "0 to 1.5 eV": 0.32}, "shares_at_the_fermi_level_percent": {"Hf 5d": 53, "Ga 4p": 26, "Cu 3d": 13, "Ga 4s": 2, "the rest": 6}, "states_at_the_fermi_level_per_eV_per_atom_of_its_element": {"Hf 5d": 0.56, "Cu 3d": 0.11, "Ga 4s": 0.014, "Ga 4p": 0.21}}, "structure": {"cell": {"a": 4.017, "b": 6.397, "c": 13.206}, "sites": [["Hf", "2a", 0, 0, 0], ["Hf", "4j", 0.5, 0, 0.3755], ["Cu", "8l", 0, 0.3046, 0.3259], ["Ga", "4h", 0, 0.1975, 0.5], ["Ga", "4i", 0, 0, 0.2145]], "relaxed_in": "r²SCAN", "starting_structure": "a calculated one from the Alexandria database"}, "ground_state": {"method": "r²SCAN", "program": "our DFT code", "energy_above_hull_meV_per_atom": 3, "magnetic_order": "none"}, "notes_on_the_results": {"notes": ["Within 1.5 eV of the Fermi level the density of states, per eV and atom and averaged over about 0.1 eV, is highest (0.79) at −0.55 eV. Within 1.5 eV of the Fermi level it is lowest (0.22) at +0.35 eV."]}, "run_times": {"this_property": ["Our DFT code, r²SCAN single point with density of states (11 atoms, 9×9×9 k-mesh, 17×17×17 k-mesh for the density of states): 50 s on 16 vCPUs (AMD EPYC)."]}}